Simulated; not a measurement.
{"formula": "CoRuO4", "space_group": "P2_1/c", "property": "altermagnetism and spin splitting", "method": {"name": "r²SCAN+U (U = 2.3 eV on Co)", "program": "dft", "known_error": "Its classing of a given order agreed with a second analysis for all 137 antiferromagnets in our tests, so it is as sure as the calculated order and structure."}, "notes": ["These values belong to the calculated collinear order, which may well not be the real one, and another order would have others.", "In the calculated order, spins are opposed in half of the Co–Ru pairs at 3.04 Å and in all at 3.51 Å. The real crystal's pattern can be another.", "The remaining notes are on the crystal's structure and ground state.", "r²SCAN+U can choose the wrong magnetic order, or give one to a crystal that really has none."], "caution": "The crystal's structure or ground state is in some doubt; see the notes after the results.", "values": {"is_altermagnet": false, "largest_spin_moment_within_a_sphere_μB": 2.83}, "structure": {"cell": {"a": 5.414, "b": 4.484, "c": 5.472, "beta": 112.1}, "sites": [["Co", "2a", 0, 0, 0], ["Ru", "2d", 0.5, 0, 0.5], ["O", "4e", 0.1641, 0.202, 0.3649], ["O", "4e", 0.3489, 0.71, 0.6665]], "relaxed_in": "r²SCAN+U (U = 2.3 eV on Co)", "starting_structure": "a calculated one from the Alexandria database"}, "ground_state": {"method": "r²SCAN+U", "program": "dft", "energy_above_hull_meV_per_atom": 38, "magnetic_order": "antiferromagnetic", "kind_of_order_is_decided_in_this_method": false}, "notes_on_the_results": {"notes": ["It isn't an altermagnet, since a translation takes one spin's atoms to the other's, which makes the two spins' bands the same at every k-point. Of the orders that were searched, the best altermagnet lies 13 meV per Co or Ru atom higher. That compares the best order of each sort on the structure and k-points of the search's rougher runs, and so leaves out what each gains by relaxing.", "The remaining notes are on the crystal's structure and ground state.", "Another structure of this formula, one from our own calculations in space group Cmmm, lies 8 meV per atom below the crystal.", "In its magnetic order, a distortion shifts atoms by up to 0.04 Å, which is averaged out in the structure that is given.", "The crystal has moments on Ru, which has no U, and in our tests on such compounds the gap in r²SCAN+U was typically a third of HSE06's.", "The ground state leaves out spin–orbit coupling, which is strong on Ru, and can change or remove the moments, and with them the order and any gap."]}}